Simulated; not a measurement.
{"formula": "CeTiO3Cl", "space_group": "C2/m", "property": "Bader charges", "method": {"name": "r²SCAN+U (U = 1 eV on Ce and 1.4 eV on Ti), with Bader's analysis of the density", "program": "our DFT code", "known_error": "In our tests on over 100 crystals, our DFT code's and VASP's mean charges of an element differed by 0.01 e in the median, and by about 0.3 e at most, in perchlorates, where our DFT code's match a calculation with all the electrons."}, "notes": ["Sites are numbered by element in the order of the structure's list, and are given only where an element's atoms differ by 0.05 e or more.", "A Bader charge is not an oxidation state: in a salt it's usually smaller, and in an alloy it also counts how the atoms share the space.", "Our own script averages the atoms' charges, and gives any maximum of the density on a bond between two like atoms of a non-metal or metalloid to those atoms.", "The remaining notes are on the crystal's structure and ground state.", "In our tests on UO₂, CeO₂ and CeF₃, the gap in r²SCAN+U was about 1 to 3 eV too narrow (against the measured gaps in Chen and Kaltsoyannis, J. Phys. Chem. C 126, 11426, 2022; Lukens et al., Chemical Science, 2023; and Itoh et al., Journal of Luminescence, 2009).", "r²SCAN+U can choose the wrong magnetic order, or give one to a crystal that really has none."], "caution": "The crystal's structure or ground state is in some doubt; see the notes after the results.", "values": {"mean_charges_e": {"Ce": 2.16, "Ti": 2.38, "O": -1.26, "Cl": -0.78}, "charges_of_unlike_sites_e": {"O1": -1.29, "O2": -1.25, "O3": -1.23}, "mean_basin_volumes_Å3": {"Ce": 18.5, "Ti": 7.0, "O": 14.2, "Cl": 29.5}}, "structure": {"cell": {"a": 9.752, "b": 3.997, "c": 10.46, "beta": 106.51}, "sites": [["Ce", "4i", 0.2185, 0, 0.2081], ["Ti", "4i", 0.3773, 0, 0.561], ["O", "4i", 0.1677, 0, 0.4426], ["O", "4i", 0.3484, 0, 0.7309], ["O", "4i", 0.4239, 0, 0.3835], ["Cl", "4i", 0.1116, 0, 0.9026]], "relaxed_in": "r²SCAN+U (U = 1 eV on Ce and 1.4 eV on Ti)", "starting_structure": "a calculated one, made by putting other elements into a structure from the Materials Project or the Crystallography Open Database and relaxing it with the learned potential PET-OMat"}, "ground_state": {"method": "r²SCAN+U", "program": "our DFT code", "energy_above_hull_meV_per_atom": 6, "magnetic_order": "ferromagnetic", "kind_of_order_is_decided_in_this_method": false}, "notes_on_the_results": {"notes": ["The remaining notes are on the crystal's structure and ground state.", "The magnetic order is undecided, since the lowest states are too close to rank with confidence."]}, "run_times": {"this_property": ["Our DFT code, r²SCAN+U single point with Bader charges (12 atoms, 200 k-points, spin-polarised): 34 s on 16 vCPUs (AMD EPYC)."]}}